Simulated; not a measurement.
{"formula": "CsNdNb2O7", "space_group": "P4/mmm", "property": "relaxed structure and formation energy", "method": {"name": "r²SCAN", "program": "our DFT code", "known_error": "On compounds of trivalent lanthanides with 4f in the core in our tests, it missed measured volumes by 1.5% and five formation enthalpies by 0.1 eV per atom on average. Its competing phases and elements may have used one too. Put on one zero, their energies agreed within 0.13 meV per atom in nine of ten, but about one magnetic run in fifty ended in another state."}, "notes": ["A learned potential took the relaxation's first steps, and DFT finished it. No distortion of lower symmetry was looked for, except any that an order of spins or orbitals brings, so the crystal may be unstable against one.", "The hull is built from a list of measured and predicted phases of these elements, in the same method. Most of those were relaxed by a learned potential and then loosely by DFT, which in a few left the potential's cell as it was.", "A label such as O1 counts that element's sites, in the structure's order.", "The formation energy is relative to bcc Cs, double hcp Nd, bcc Nb and O₂ molecules.", "Nd is calculated as trivalent, with its 4f electrons held in the core, so their moment and levels are left out. Its PAW file is pslibrary's, regenerated with an added f projector that was set by agreement with VASP.", "Holding 4f in the core leaves false steps in formation energy from one lanthanide to the next. In our tests against measurement, and relative to La₂O₃, the sesquioxides in plain r²SCAN are bound too weakly by 0.4 eV for each Pr, 0.25 for Nd and 0.1 for Sm, and too strongly by up to 0.1 for Tb to Er and 0.2 for Tm. Gd's and Lu's, with 4f in the valence, are 0.15 and 0.2 too weak on that scale. The steps are smaller in alloys. The energy above the hull mostly cancels these steps. A frozen 4f shell overstates the lanthanides' contraction. In our r²SCAN tests against measured cells, insulators' volumes were typically 2% too large with Pr or Nd and 1 to 2% too small with Dy to Tm, against 0.5% too large with Y, La or Lu.", "The gap in r²SCAN is typically 20 to 30% too narrow, by our tests."], "structure": {"cell": {"a": 3.888, "c": 11.32}, "sites": [["Cs", "1a", 0, 0, 0], ["Nd", "1b", 0, 0, 0.5], ["Nb", "2h", 0.5, 0.5, 0.3025], ["O", "1d", 0.5, 0.5, 0.5], ["O", "2h", 0.5, 0.5, 0.1456], ["O", "4i", 0, 0.5, 0.3408]], "relaxed_in": "r²SCAN", "before_relaxation": {"source": "a calculated one from the Open Quantum Materials Database", "space_group": "P4/mmm", "cell": {"a": 3.896, "c": 11.245}, "sites": [["Cs", "1a", 0, 0, 0], ["Nd", "1b", 0, 0, 0.5], ["Nb", "2h", 0.5, 0.5, 0.2999], ["O", "1d", 0.5, 0.5, 0.5], ["O", "2h", 0.5, 0.5, 0.1394], ["O", "4i", 0, 0.5, 0.3404]]}}, "values": {"formation_energy_eV_per_atom": -3.056, "energy_above_hull_meV_per_atom": 42, "band_gap_eV": 1.9, "gap_is_direct": false, "least_direct_gap_eV": 2.23, "density_g_per_cm3": 5.58, "volume_Å3_per_atom": 15.55, "magnetic_order_without_4f_moments": "none", "dimensions_of_bonding": 3, "is_polar": false, "nearest_neighbours_Å": {"Nb–O": 1.78, "Nd–O": 2.65, "Cs–O": 3.21}, "neighbours": {"Cs": "8 O at 3.21 Å [CsO₈ cube]", "Nd": "12 O (8 at 2.65 and 4 at 2.75 Å) [NdO₁₂ cuboctahedron]", "Nb": "6 O (1 at 1.78, 4 at 1.99 and 1 at 2.24 Å) [NbO₆ octahedron, uneven bonds, angles 77 to 103°]", "O1": "2 Nb at 2.24 Å (180° apart) and 4 Nd at 2.75 Å", "O2": "1 Nb at 1.78 Å and 4 Cs at 3.21 Å", "O3": "2 Nb at 1.99 Å (155° apart) and 2 Nd at 2.65 Å"}, "shortest_distances_of_other_pairs_Å": {"Nd–Nb": 3.54, "Cs–Cs": 3.89, "Nd–Nd": 3.89, "Nb–Nb": 3.89}, "lowest_mixture_of_other_formulas": [{"formula": "NdNbO4", "space_group": "C2/c", "share_of_atoms": 0.545, "formation_energy_eV_per_atom": -3.402, "structure_is_from": "the Materials Project"}, {"formula": "CsNbO3", "space_group": "P2_1/c", "share_of_atoms": 0.455, "formation_energy_eV_per_atom": -2.732, "structure_is_from": "the Materials Project"}], "energy_above_that_mixture_meV_per_atom": 42}, "measured": ["Measured on CsNdNb2O7 (phase not stated): band gap 3.64 eV (powder).", "Measured on CsNdNb2O7 (Pmc21): volume 15.13 Å³/atom (diffraction)."], "notes_on_the_results": {"notes": ["Through its 12 O, Nd shares faces with 4 Nd and 8 Nb, and corners with 4 Nd. Through its 6 O, Nb shares faces with 4 Nd, and corners with 5 Nb (Nb–O–Nb 155 to 180°). That count leaves out Cs.", "Another structure of this formula, a measured one (COD 1532290) in space group Pmc2_1, lies 29 meV per atom below the crystal. That structure has a formation energy of −3.085 eV per atom and 15.3 Å³ per atom, and is listed with 22 atoms in its primitive cell. On its own mesh of k-points, that structure's gap is 3.0 eV in r²SCAN.", "No moments survive from a start with parallel spins.", "The band gap is indirect, from M to Γ. The least direct gap lies at Γ."]}, "run_times": {"relaxation_and_ground_state": ["Our DFT code, r²SCAN single point, 2 runs (11 atoms): 10 s (50 k-points, spin-polarised) and 12 s (256 k-points) on 4 vCPUs (AMD EPYC).", "Our DFT code, r²SCAN relaxation (11 atoms, 50 k-points, 7 steps): 14 s on 4 vCPUs (AMD EPYC).", "Our DFT code, r²SCAN single point with band energies, 2 runs (11 atoms, 50 k-points): 8 s (bands at 13 k-points) and 10 s (bands at 44 k-points) on 4 vCPUs (AMD EPYC).", "Together these used 3.6 vCPU-minutes."]}}